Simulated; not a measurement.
{"formula": "TlCdO(AsO4)", "space_group": "C2/c", "property": "electric field gradients and quadrupole couplings", "method": {"name": "r²SCAN", "program": "dft", "known_error": "In our tests on 74 crystals, 83 quadrupole couplings of various elements lay typically 10% from the measured ones, and within 25% four times in five, though small ones can be far off."}, "notes": ["The gradients are for atoms at rest. Vzz is the tensor's principal value of largest size. A coupling is the size of eQVzz/h, for the isotope's tabulated quadrupole moment Q (Stone, IAEA, INDC(NDS)-0833, 2021). A site's number counts its element's sites in the structure's order.", "Spin–orbit coupling is left out, which can move the gradients at and beside Tl. In our tests it moved some heavy elements' by next to nothing, and Bi's in Bi₂Se₃ by over half.", "We haven't compared a gradient at Tl with measurement, so the known error doesn't cover it.", "The remaining notes are on the crystal's structure and ground state.", "The gap of an oxide of Zn, Cd, In or tetravalent Sn in r²SCAN is often half the real one."], "values": {"sites": {"Tl": {"Vzz_1e21_V_per_m2": -45.9, "asymmetry": 0.22}, "Cd": {"Vzz_1e21_V_per_m2": -18.5, "asymmetry": 0.7}, "As": {"Vzz_1e21_V_per_m2": 2.8, "asymmetry": 0.51, "Vzz_axis": "at 85° to its shortest bond (to O)", "isotope": "75As", "quadrupole_coupling_size_MHz": 21.0, "highest_NQR_line_MHz": 11.0}, "O1": {"Vzz_1e21_V_per_m2": -14.6, "asymmetry": 0.47, "isotope": "17O", "quadrupole_coupling_size_MHz": 9.03, "highest_NQR_line_MHz": 2.6}, "O2": {"Vzz_1e21_V_per_m2": 12.5, "asymmetry": 0.18, "isotope": "17O", "quadrupole_coupling_size_MHz": 7.74, "highest_NQR_line_MHz": 2.31}, "O3": {"Vzz_1e21_V_per_m2": 11.5, "asymmetry": 0.32, "isotope": "17O", "quadrupole_coupling_size_MHz": 7.11, "highest_NQR_line_MHz": 2.09}}}, "structure": {"cell": {"a": 7.224, "b": 9.203, "c": 7.273, "beta": 112.38}, "sites": [["Tl", "4a", 0, 0, 0], ["Cd", "4e", 0, 0.3343, 0.25], ["As", "4e", 0, 0.6632, 0.25], ["O", "4e", 0, 0.1041, 0.25], ["O", "8f", 0.1175, 0.2324, 0.636], ["O", "8f", 0.156, 0.4551, 0.9185]], "relaxed_in": "r²SCAN", "starting_structure": "a calculated one from the Alexandria database"}, "ground_state": {"method": "r²SCAN", "program": "dft", "energy_above_hull_meV_per_atom": 32, "magnetic_order": "none"}, "notes_on_the_results": {"notes": ["By Löwdin's projections, As's p orbital along the axis of Vzz holds 0.68 electrons, and the two across it 0.67 each on average. These counts move charge from anions to cations, so they compare only between sites with like neighbours, and to about 0.03 electron. In our tests an imbalance of under 0.2 electron followed the gradient poorly."]}, "run_times": {"this_property": ["r²SCAN single point with electric field gradients (16 atoms, 175 k-points): 8 s on 16 vCPUs (Intel Xeon).", "r²SCAN single point (16 atoms, 175 k-points): 13 s on 16 vCPUs (Intel Xeon).", "Together these used 5.6 vCPU-minutes."]}}